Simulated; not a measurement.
{"series": "A free film of a compound in the phase body-centred tetragonal (P4₂/mnm) with (100) faces, 6 layers of cations thick, in a 2×1 cell, at its crystal's own lattice, with 2 × (HF taken up) on each face of the cell", "what_changes": "the compound", "about": "These values are gathered from the members' own records, and the series may have further members that aren't given here. A pair of members is compared in the methods that have both. The methods disagree on it if two put it in opposite orders, each by more than any stated margin, and it's otherwise too close to tell if one is within that margin. Signs are counted likewise. A percentage is null where the mean size is within the margin. Agreement between methods doesn't show that they're right.", "quantities": [{"quantity": "the mean surface energy of its two faces, against free HF at 0 K, in J/m²", "methods_and_checks": ["Single points, in VASP unless another code is named, on r²SCAN+rVV10 structures that the learned potential PET-MAD searched, at 0 K with static nuclei. One-shot HSE06 is HSE06's energy and levels on r²SCAN+rVV10's orbitals, without self-consistency. It hasn't been checked against measurements. A search with twice the effort, from another seed, found a lower form, by over 0.02 J/m², in 3 of 34 films with an ending or moved ions that keep their phase. The largest gain was 0.09 J/m², or 8% of their mean surface energy. The records give the forms so found, but a film with no such start may have missed as much."], "members": [{"member": "AlN", "r²SCAN+rVV10": -1.109, "r²SCAN": -1.221, "PBEsol": -1.078, "LDA": -1.193, "one-shot HSE06": -1.123}, {"member": "GaN", "r²SCAN+rVV10": -0.626, "r²SCAN": -0.755, "PBEsol": -0.656, "LDA": -0.734, "one-shot HSE06": -0.697}, {"member": "ZnO", "note": "It lies on another cut of the crystal than the one that breaks the fewest bonds, on which it ended higher or left its phase. Its cut leaves part of a rumpled layer on each face, so each of its layers here joins parts of two. Like films may lie on either cut, and a difference between them can be mainly due to that. The bare film that its change counts from lies on another cut of the crystal, so that change includes rearranging the film from one cut to the other.", "r²SCAN+rVV10": -0.499, "r²SCAN": -0.597, "PBEsol": -0.491, "LDA": -0.54, "one-shot HSE06": -0.61}], "agreement": {"margin": 0.02, "all methods": {"on_each_member's_sign": {"agree": 3, "disagree": 0}, "on_each_pair's_order": {"agree": 3, "disagree": 0}}, "r²SCAN against r²SCAN+rVV10": {"on_each_member's_sign": {"agree": 3, "disagree": 0}, "on_each_pair's_order": {"agree": 3, "disagree": 0}, "mean_difference": -0.113, "mean_absolute_difference_as_percent_of_the_mean_size": 15.2, "mean_absolute_difference_in_changes_between_members_as_percent_of_their_mean_size": 5.1}, "PBEsol against r²SCAN+rVV10": {"on_each_member's_sign": {"agree": 3, "disagree": 0}, "on_each_pair's_order": {"agree": 3, "disagree": 0}, "mean_difference": 0.003, "mean_absolute_difference_as_percent_of_the_mean_size": 3.1, "mean_absolute_difference_in_changes_between_members_as_percent_of_their_mean_size": 10.0}, "LDA against r²SCAN+rVV10": {"on_each_member's_sign": {"agree": 3, "disagree": 0}, "on_each_pair's_order": {"agree": 3, "disagree": 0}, "mean_difference": -0.0777, "mean_absolute_difference_as_percent_of_the_mean_size": 10.4, "mean_absolute_difference_in_changes_between_members_as_percent_of_their_mean_size": 11.0}, "one-shot HSE06 against r²SCAN+rVV10": {"on_each_member's_sign": {"agree": 3, "disagree": 0}, "on_each_pair's_order": {"agree": 3, "disagree": 0}, "mean_difference": -0.0653, "mean_absolute_difference_as_percent_of_the_mean_size": 8.8, "mean_absolute_difference_in_changes_between_members_as_percent_of_their_mean_size": 15.9}}}, {"quantity": "the film's energy over the compound's usual crystal, against free HF at 0 K, in meV per cation", "methods_and_checks": ["Single points, in VASP unless another code is named, on r²SCAN+rVV10 structures that the learned potential PET-MAD searched, at 0 K with static nuclei. One-shot HSE06 is HSE06's energy and levels on r²SCAN+rVV10's orbitals, without self-consistency. It hasn't been checked against measurements. A search with twice the effort, from another seed, found a lower form, by over 0.02 J/m², in 3 of 34 films with an ending or moved ions that keep their phase. The largest gain was 0.09 J/m², or 8% of their mean surface energy. The records give the forms so found, but a film with no such start may have missed as much."], "members": [{"member": "AlN", "r²SCAN+rVV10": -116.9, "r²SCAN": -143.8, "PBEsol": -106.4, "LDA": -121.5, "one-shot HSE06": -124.1}, {"member": "GaN", "r²SCAN+rVV10": 12.5, "r²SCAN": -24.1, "PBEsol": -4.9, "LDA": -8.1, "one-shot HSE06": -22.4}, {"member": "ZnO", "note": "It lies on another cut of the crystal than the one that breaks the fewest bonds, on which it ended higher or left its phase. Its cut leaves part of a rumpled layer on each face, so each of its layers here joins parts of two. Like films may lie on either cut, and a difference between them can be mainly due to that. The bare film that its change counts from lies on another cut of the crystal, so that change includes rearranging the film from one cut to the other.", "r²SCAN+rVV10": -16.1, "r²SCAN": -45.6, "PBEsol": -29.3, "LDA": -27.5, "one-shot HSE06": -62.7}], "agreement": {"margin": 3.0, "all methods": {"on_each_member's_sign": {"agree": 2, "disagree": 1}, "on_each_pair's_order": {"agree": 3, "disagree": 0}}, "r²SCAN against r²SCAN+rVV10": {"on_each_member's_sign": {"agree": 2, "disagree": 1}, "on_each_pair's_order": {"agree": 3, "disagree": 0}, "mean_difference": -31.0, "mean_absolute_difference_as_percent_of_the_mean_size": 63.9, "mean_absolute_difference_in_changes_between_members_as_percent_of_their_mean_size": 7.5}, "PBEsol against r²SCAN+rVV10": {"on_each_member's_sign": {"agree": 2, "disagree": 1}, "on_each_pair's_order": {"agree": 3, "disagree": 0}, "mean_difference": -6.7, "mean_absolute_difference_as_percent_of_the_mean_size": 28.2, "mean_absolute_difference_in_changes_between_members_as_percent_of_their_mean_size": 21.6}, "LDA against r²SCAN+rVV10": {"on_each_member's_sign": {"agree": 2, "disagree": 1}, "on_each_pair's_order": {"agree": 3, "disagree": 0}, "mean_difference": -12.2, "mean_absolute_difference_as_percent_of_the_mean_size": 25.2, "mean_absolute_difference_in_changes_between_members_as_percent_of_their_mean_size": 12.4}, "one-shot HSE06 against r²SCAN+rVV10": {"on_each_member's_sign": {"agree": 2, "disagree": 1}, "on_each_pair's_order": {"agree": 3, "disagree": 0}, "mean_difference": -29.6, "mean_absolute_difference_as_percent_of_the_mean_size": 61.0, "mean_absolute_difference_in_changes_between_members_as_percent_of_their_mean_size": 30.4}}}, {"quantity": "the film's gap, in eV", "methods_and_checks": ["Single points, in VASP unless another code is named, on r²SCAN+rVV10 structures that the learned potential PET-MAD searched, at 0 K with static nuclei. One-shot HSE06 is HSE06's energy and levels on r²SCAN+rVV10's orbitals, without self-consistency. The crystals' ionisation energies in HSE06, one-shot or self-consistent, against 9 from photoemission on oxides and GaN: 7% off on average (our mark is 10%), and 3 are too large in size; the changes between them are 71% off (mark 50%), and 24 of 27 go the right way. This missed our marks. A search with twice the effort, from another seed, found a lower form, by over 0.02 J/m², in 3 of 34 films with an ending or moved ions that keep their phase. The largest gain was 0.09 J/m², or 8% of their mean surface energy. The records give the forms so found, but a film with no such start may have missed as much. With hydrogen on the faces, the levels depend on which of several nearly tied arrangements is lowest. In 33 of our first 94 watered films with several forms, those within 0.1 eV of each other differed by over 0.5 eV in the vacuum's step, and by up to 1.9 eV, or 30% of an ionisation energy. One-shot gaps are wider than self-consistent ones by 10% in TiO2, 32% in CeO2, and within 5% of them in our other compounds that had both."], "members": [{"member": "AlN", "r²SCAN+rVV10": 4.76, "one-shot HSE06": 5.48}, {"member": "GaN", "r²SCAN+rVV10": 2.57, "one-shot HSE06": 3.45}, {"member": "ZnO", "note": "It lies on another cut of the crystal than the one that breaks the fewest bonds, on which it ended higher or left its phase. Its cut leaves part of a rumpled layer on each face, so each of its layers here joins parts of two. Like films may lie on either cut, and a difference between them can be mainly due to that. The bare film that its change counts from lies on another cut of the crystal, so that change includes rearranging the film from one cut to the other.", "r²SCAN+rVV10": 1.49, "one-shot HSE06": 2.89}], "agreement": {"margin": 0.05, "one-shot HSE06 against r²SCAN+rVV10": {"on_each_member's_sign": {"agree": 3, "disagree": 0}, "on_each_pair's_order": {"agree": 3, "disagree": 0}, "mean_difference": 1.0, "mean_absolute_difference_as_percent_of_the_mean_size": 34.0, "mean_absolute_difference_in_changes_between_members_as_percent_of_their_mean_size": 20.8}}}, {"quantity": "the crystal's ionisation energy through the film's faces, as their mean, in eV", "methods_and_checks": ["Single points, in VASP unless another code is named, on r²SCAN+rVV10 structures that the learned potential PET-MAD searched, at 0 K with static nuclei. One-shot HSE06 is HSE06's energy and levels on r²SCAN+rVV10's orbitals, without self-consistency. The crystals' ionisation energies in HSE06, one-shot or self-consistent, against 9 from photoemission on oxides and GaN: 7% off on average (our mark is 10%), and 3 are too large in size; the changes between them are 71% off (mark 50%), and 24 of 27 go the right way. This missed our marks. A search with twice the effort, from another seed, found a lower form, by over 0.02 J/m², in 3 of 34 films with an ending or moved ions that keep their phase. The largest gain was 0.09 J/m², or 8% of their mean surface energy. The records give the forms so found, but a film with no such start may have missed as much. With hydrogen on the faces, the levels depend on which of several nearly tied arrangements is lowest. In 33 of our first 94 watered films with several forms, those within 0.1 eV of each other differed by over 0.5 eV in the vacuum's step, and by up to 1.9 eV, or 30% of an ionisation energy. One-shot gaps are wider than self-consistent ones by 10% in TiO2, 32% in CeO2, and within 5% of them in our other compounds that had both."], "members": [{"member": "AlN", "r²SCAN+rVV10": 8.54, "one-shot HSE06": 9.1}, {"member": "GaN", "r²SCAN+rVV10": 8.09, "one-shot HSE06": 8.63}, {"member": "ZnO", "note": "It lies on another cut of the crystal than the one that breaks the fewest bonds, on which it ended higher or left its phase. Its cut leaves part of a rumpled layer on each face, so each of its layers here joins parts of two. Like films may lie on either cut, and a difference between them can be mainly due to that. The bare film that its change counts from lies on another cut of the crystal, so that change includes rearranging the film from one cut to the other.", "r²SCAN+rVV10": 6.55, "one-shot HSE06": 7.64}], "agreement": {"margin": 0.05, "one-shot HSE06 against r²SCAN+rVV10": {"on_each_member's_sign": {"agree": 3, "disagree": 0}, "on_each_pair's_order": {"agree": 3, "disagree": 0}, "mean_difference": 0.73, "mean_absolute_difference_as_percent_of_the_mean_size": 9.4, "mean_absolute_difference_in_changes_between_members_as_percent_of_their_mean_size": 27.6}}}, {"quantity": "the energy of the change from the bare film, against free HF at 0 K, in eV for each (HF taken up)", "methods_and_checks": ["Single points, in VASP unless another code is named, on r²SCAN+rVV10 structures that the learned potential PET-MAD searched, at 0 K with static nuclei. One-shot HSE06 is HSE06's energy and levels on r²SCAN+rVV10's orbitals, without self-consistency. It hasn't been checked against measurements. A search with twice the effort, from another seed, found a lower form, by over 0.02 J/m², in 3 of 34 films with an ending or moved ions that keep their phase. The largest gain was 0.09 J/m², or 8% of their mean surface energy. The records give the forms so found, but a film with no such start may have missed as much."], "members": [{"member": "AlN", "r²SCAN+rVV10": -3.105, "r²SCAN": -3.039, "PBEsol": -2.827, "LDA": -3.031, "one-shot HSE06": -2.846}, {"member": "GaN", "r²SCAN+rVV10": -2.302, "r²SCAN": -2.231, "PBEsol": -2.031, "LDA": -2.243, "one-shot HSE06": -2.066}, {"member": "ZnO", "note": "It lies on another cut of the crystal than the one that breaks the fewest bonds, on which it ended higher or left its phase. Its cut leaves part of a rumpled layer on each face, so each of its layers here joins parts of two. Like films may lie on either cut, and a difference between them can be mainly due to that. The bare film that its change counts from lies on another cut of the crystal, so that change includes rearranging the film from one cut to the other.", "r²SCAN+rVV10": -1.586, "r²SCAN": -1.523, "PBEsol": -1.299, "LDA": -1.472, "one-shot HSE06": -1.428}], "agreement": {"margin": 0.03, "all methods": {"on_each_member's_sign": {"agree": 3, "disagree": 0}, "on_each_pair's_order": {"agree": 3, "disagree": 0}}, "r²SCAN against r²SCAN+rVV10": {"on_each_member's_sign": {"agree": 3, "disagree": 0}, "on_each_pair's_order": {"agree": 3, "disagree": 0}, "mean_difference": 0.0667, "mean_absolute_difference_as_percent_of_the_mean_size": 2.9, "mean_absolute_difference_in_changes_between_members_as_percent_of_their_mean_size": 0.5}, "PBEsol against r²SCAN+rVV10": {"on_each_member's_sign": {"agree": 3, "disagree": 0}, "on_each_pair's_order": {"agree": 3, "disagree": 0}, "mean_difference": 0.279, "mean_absolute_difference_as_percent_of_the_mean_size": 12.0, "mean_absolute_difference_in_changes_between_members_as_percent_of_their_mean_size": 1.1}, "LDA against r²SCAN+rVV10": {"on_each_member's_sign": {"agree": 3, "disagree": 0}, "on_each_pair's_order": {"agree": 3, "disagree": 0}, "mean_difference": 0.0823, "mean_absolute_difference_as_percent_of_the_mean_size": 3.5, "mean_absolute_difference_in_changes_between_members_as_percent_of_their_mean_size": 3.6}, "one-shot HSE06 against r²SCAN+rVV10": {"on_each_member's_sign": {"agree": 3, "disagree": 0}, "on_each_pair's_order": {"agree": 3, "disagree": 0}, "mean_difference": 0.218, "mean_absolute_difference_as_percent_of_the_mean_size": 9.3, "mean_absolute_difference_in_changes_between_members_as_percent_of_their_mean_size": 6.6}}}, {"quantity": "the mean surface stress, in N/m", "methods_and_checks": ["Single points, in VASP unless another code is named, on r²SCAN+rVV10 structures that the learned potential PET-MAD searched, at 0 K with static nuclei. One-shot HSE06 is HSE06's energy and levels on r²SCAN+rVV10's orbitals, without self-consistency. It hasn't been checked against measurements. A search with twice the effort, from another seed, found a lower form, by over 0.02 J/m², in 3 of 34 films with an ending or moved ions that keep their phase. The largest gain was 0.09 J/m², or 8% of their mean surface energy. The records give the forms so found, but a film with no such start may have missed as much."], "members": [{"member": "AlN", "r²SCAN+rVV10": 1.25}, {"member": "GaN", "r²SCAN+rVV10": 1.22}, {"member": "ZnO", "note": "It lies on another cut of the crystal than the one that breaks the fewest bonds, on which it ended higher or left its phase. Its cut leaves part of a rumpled layer on each face, so each of its layers here joins parts of two. Like films may lie on either cut, and a difference between them can be mainly due to that. The bare film that its change counts from lies on another cut of the crystal, so that change includes rearranging the film from one cut to the other.", "r²SCAN+rVV10": 1.75}]}]}